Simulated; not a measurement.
{"formula": "Ga2SbAs", "space_group": "I-42d", "property": "dielectric response", "method": {"name": "r²SCAN perturbation theory for the field, and r²SCAN+rVV10 finite displacements for the vibrations, at 0 K", "program": "dft", "known_error": "In our tests against measurements, in r²SCAN, electronic permittivities of main-group and closed-shell compounds were typically 4% too high (65 crystals), and static ones under 20 were 4% off (85, mostly measured at room temperature)."}, "notes": ["In our tests on crystals that have gaps under 1.5 eV and no Pb or Bi, the electronic permittivity was up to 40% off.", "The indices and the reflectance, at normal incidence, hold well below the gap and above the vibrations, and the polarisability is by Clausius and Mossotti's relation. A single permittivity is a mean over directions, and the single index and the reflectance follow from the mean electronic permittivity. The principal indices are listed lowest first, and the birefringence is their spread.", "Tensors have x along a and y in the plane of a and b, and a Born tensor is that of the atom at its site's listed position, with a row for each direction of the field.", "The listed frequencies are harmonic, at Γ and transverse, with each degenerate set given once. Stability away from Γ wasn't calculated.", "The static permittivity is for a cell that keeps its shape, so it leaves out any part from a piezoelectric strain.", "The values leave out spin–orbit coupling.", "The remaining notes are on the crystal's structure and ground state.", "Without spin–orbit coupling, a narrow gap in r²SCAN+rVV10 of a compound of Sb, Te, Hg or Tl can be too wide as well as too narrow.", "With spin–orbit coupling a gap in r²SCAN+rVV10 is usually too narrow, so it needn't be nearer the real one than the gap without."], "caution": "Some of these results are doubtful; see the notes after them.", "structure": {"cell": {"a": 5.88, "c": 11.717}, "sites": [["Ga", "8d", 0.2749, 0.25, 0.125], ["Sb", "4a", 0, 0, 0], ["As", "4b", 0, 0, 0.5]], "relaxed_in": "r²SCAN+rVV10", "starting_structure": "a calculated one from the Alexandria database"}, "values": {"static_permittivity": 15.1, "electronic_permittivity": 13.5, "ionic_permittivity": 1.58, "refractive_index": 3.67, "principal_refractive_indices": [3.67, 3.67, 3.682], "birefringence": 0.013, "reflectance_below_the_gap": 0.327, "electronic_polarisability_Å3_per_formula_unit": 19.5, "static_permittivity_tensor": [[15.0, 0, 0], [0, 15.0, 0], [0, 0, 15.2]], "electronic_permittivity_tensor": [[13.5, 0, 0], [0, 13.5, 0], [0, 0, 13.6]], "born_charges_e": [{"site": "Ga", "mean": 1.94, "tensor": [[1.96, 0, 0], [0, 1.95, -0.13], [0, -0.06, 1.92]]}, {"site": "Sb", "mean": -1.56, "tensor": [[-1.65, -0.07, 0], [0.07, -1.65, 0], [0, 0, -1.37]]}, {"site": "As", "mean": -2.33, "tensor": [[-2.26, 0.03, 0], [-0.03, -2.26, 0], [0, 0, -2.47]]}], "infrared_active_frequencies_cm-1": [66, 90, 96, 168, 218, 220, 240, 257, 258], "permittivity_that_each_adds": [0.0, 0.01, 0.02, 0.01, 0.07, 0.09, 0.34, 0.42, 0.63], "other_optical_frequencies_cm-1": [95, 189, 192, 192, 223, 236], "highest_polar_longitudinal_frequency_cm-1": 270}, "ground_state": {"method": "r²SCAN+rVV10", "program": "dft", "energy_above_hull_meV_per_atom": 17, "magnetic_order": "none"}, "notes_on_the_results": {"notes": ["The least direct gap is only 0.70 eV in r²SCAN, whose gaps are usually too narrow, so the electronic permittivity and the figures that follow from it may be too large. In our tests r²SCAN's ε∞ was 7% above measurement in GaAs, but 29% in Cu₂O, whose band edge has d states.", "Of the 1.58 that the ions add to the mean permittivity, 0.63 comes from the vibration at 258 cm⁻¹ (kinetic energy 53% As and 46% Ga), 0.42 from that at 257 cm⁻¹ (50% As and 49% Ga) and 0.34 from that at 240 cm⁻¹ (48% Ga, 40% As and 12% Sb). The polar vibrations' mean frequency, weighted by what each adds and taken over inverse squares, is 249 cm⁻¹. That leaves out those under 218 cm⁻¹, which together add only 0.03.", "The lowest optical vibration's kinetic energy is 47% Ga, 41% Sb and 12% As, and the highest one's 53% As and 46% Ga."]}, "run_times": {"this_property": ["r²SCAN+rVV10 finite-difference Γ-point phonons with their ground state (8 atoms, 200 k-points): 6 s on one H100 GPU.", "r²SCAN DFPT permittivity and Born charges with their ground state (8 atoms, 200 k-points, further k-points of its own for the field's response): 61 s on 16 vCPUs (AMD EPYC).", "Together these used 16 vCPU-minutes and 6 s of an H100."]}}